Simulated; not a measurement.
{"formula": "GdScS2I2", "space_group": "Pmm2", "property": "orbital make-up of the electronic states", "method": {"name": "r²SCAN+rVV10, with Löwdin's projections of the states", "program": "our DFT code", "known_error": "In our tests on 61 crystals, our DFT code and VASP agreed within 0.05 eV on a centre and 1 point on a share nine times in ten, but another choice of orbitals often changes a share by 10 to 60% of itself, and typically moves a centre by 0.1 eV, or by 0.3 for an early metal's d and 0.7 for a metal's p."}, "notes": ["Our DFT code projects the states on free atoms' orbitals, made orthogonal by Löwdin's method, and our own script averages over energy, so counts and shares are approximate.", "A shell's centre is the mean energy of the middle 80% of its filled states, over all its element's atoms, and its marks are the means around their 10% and 90% points. Its count includes its share of the bonds, so a formally empty shell has one too.", "r²SCAN puts Gd's filled 4f states about 3 eV too high, and its empty ones too low.", "Energies are from the valence-band top, and states are counted down to −12 eV, or −17 for Gd 5d, Sc 3d, S 3p and I 5p. A shell may have gaps between its marks, so its centre is a mean and needn't be a level. Weight in a distant band can pull a mark far out, and the centre too.", "The shares of the highest filled and the lowest empty state are means over any states that are degenerate with them. Those within 0.3 eV can differ, since a flatter band nearby can outweigh that state.", "The rest of the states lies in shells that aren't named, such as most elements' outer s, or in no orbital, as between the atoms. Most metals' empty p shells aren't projected on, so their neighbours' counts and shares take in part of that weight.", "The d shells of Gd and Sc are wide enough to take in part of the neighbours' states, so their weight in the filled states can be too high.", "These states are calculated without spin–orbit coupling, which would split Gd 4f and I 5p.", "The remaining notes are on the crystal's structure and ground state.", "The gap in r²SCAN+rVV10 is typically 20 to 30% too narrow, by our tests.", "With spin–orbit coupling a gap in r²SCAN+rVV10 is usually too narrow, so it needn't be nearer the real one than the gap without.", "r²SCAN+rVV10 can choose the wrong magnetic order, or give one to a crystal that really has none."], "values": {"filled_shells": {"Gd 5d": {"electrons_per_atom": 1.8, "centre_eV": null, "lower_mark_eV": null, "upper_mark_eV": -1.0}, "Gd 4f": {"electrons_per_atom": 7.1, "centre_eV": -4.09, "lower_mark_eV": -4.1, "upper_mark_eV": -4.0}, "Sc 3d": {"electrons_per_atom": 1.6, "centre_eV": null, "lower_mark_eV": null, "upper_mark_eV": -0.9}, "S 3p": {"electrons_per_atom": 4.7, "centre_eV": -2.11, "lower_mark_eV": -3.5, "upper_mark_eV": -0.7}, "I 5p": {"electrons_per_atom": 5.3, "centre_eV": -1.34, "lower_mark_eV": -2.6, "upper_mark_eV": -0.4}}, "shares_within_0.3_eV_of_the_valence_band_top_percent": {"I 5p": 66, "S 3p": 27, "Gd 5d": 2, "Sc 3d": 2, "Gd 4f": 2, "the rest": 1}, "shares_within_0.3_eV_of_the_conduction_band_bottom_percent": {"Sc 3d": 66, "Gd 5d": 11, "Gd 4f": 10, "S 3p": 4, "I 5p": 4, "the rest": 5}, "shares_of_the_highest_filled_state_percent": {"I 5p": 61, "S 3p": 35, "Gd 4f": 3, "the rest": 1}, "shares_of_the_lowest_empty_state_percent": {"Sc 3d": 70, "Gd 5d": 14, "S 3p": 6, "Gd 4f": 3, "I 5p": 2, "the rest": 5}}, "structure": {"cell": {"a": 4.057, "b": 5.223, "c": 9.136}, "sites": [["Gd", "1a", 0, 0, 0], ["Sc", "1d", 0.5, 0.5, 0.2399], ["S", "1b", 0, 0.5, 0.0628], ["S", "1c", 0.5, 0, 0.2033], ["I", "1b", 0, 0.5, 0.4666], ["I", "1c", 0.5, 0, 0.7514]], "relaxed_in": "r²SCAN+rVV10", "starting_structure": "a calculated one from the Open Quantum Materials Database"}, "ground_state": {"method": "r²SCAN+rVV10", "program": "our DFT code", "energy_above_hull_meV_per_atom": 36, "magnetic_order": "antiferromagnetic"}, "notes_on_the_results": {"notes": ["Part of Gd 5d lies far down, among the s bands, which pull its lower mark down to −11.6 eV, and can pull its centre too, which comes out at −3.25 eV, so neither is given as a value.", "Part of Sc 3d lies far down, among the s bands, which pull its lower mark down to −7.9 eV, and can pull its centre too, which comes out at −2.25 eV, so neither is given as a value."]}, "run_times": {"this_property": ["Our DFT code, r²SCAN+rVV10 single point with density of states (12 atoms, 4×4×4 k-mesh, 9×9×9 k-mesh for the density of states, spin-polarised): 2.8 min on 16 vCPUs (Intel Xeon)."]}}